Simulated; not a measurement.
{"formula": "IrF3", "space_group": "R-3c", "property": "surface energy and band edges", "of": {"face": "(0 0 0 1)", "termination": "half a plane of Ir, with 3 F at 1.14 Å beneath it as cut"}, "method": {"name": "r²SCAN on a slab, with HSE06 for the band edges that are marked so", "program": "dft", "known_error": "In our tests on ten faces, ionisation energies were on average 0.4 eV off in HSE06 and 0.8 in r²SCAN, and up to 1.1 and 1.7 too low (MgO), and seven faces' affinities 0.3 and 0.4 eV off on average, and up to 0.9 and 1.2; the surface energy is untested."}, "notes": ["The band edges given are the crystal's own.", "The surface stress is rough: in our test on one face of a metal, it went from 0.8 to 1.9 N/m with the mesh and the thickness.", "The cut leaves half of one plane on each side, and a face that ends in a whole plane can have very different values.", "The cut breaks 14.2 Ir–F (2.01 Å) bonds per nm², for the two new faces together.", "The slab is bare and stoichiometric. A learned potential (PET-OMat) chose its cut and starting positions, from which r²SCAN relaxed it, with its middle held. A reconstruction may have been missed.", "The values leave out spin–orbit coupling.", "The remaining notes are on the crystal's structure and ground state.", "In our tests on compounds of Rh, Ir, Pd, Pt or Au with oxygen or a halogen, the gap in r²SCAN was typically 30 to 50% narrower than HSE06's, which may itself be too wide."], "caution": "Some of these results are doubtful; see the notes after them.", "structure": {"cell": {"a": 4.94, "c": 13.723}, "sites": [["Ir", "6b", 0, 0, 0], ["F", "18e", 0.3301, 0, 0.25]], "relaxed_in": "r²SCAN", "starting_structure": "a measured one from the Crystallography Open Database", "slab": {"atoms": 80, "thickness_A": 22.9, "surface_cell": {"a": 4.94, "b": 8.56, "gamma": 90.0}}}, "values": {"surface_energy_J_per_m2": 1.32, "ionisation_energy_eV": 7.23, "electron_affinity_eV": 5.57, "ionisation_energy_hse06_eV": 7.99, "electron_affinity_hse06_eV": 4.76, "work_function_eV": 7.1, "gap_at_face_eV": 0.0, "tensile_surface_stress_averaged_over_directions_N_per_m": 0.0, "outer_atoms_move_out_from_slab_middle_A": {"Ir": -0.72}}, "ground_state": {"method": "r²SCAN", "program": "dft", "energy_above_hull_meV_per_atom": 0, "magnetic_order": "none"}, "notes_on_the_results": {"notes": ["Relaxing moves F atoms by up to 1.7 Å, so the values are of a face that has rearranged, and may no longer end as it was cut.", "The face has states of its own at the Fermi level. Moments or a larger reconstruction could open a gap and lower the energy.", "HSE06 was run on a mesh that is coarse for a slab with no gap, so its band edges are less sure."]}, "run_times": {"this_property": ["The learned potential PET-OMat, first guess at the structure, which DFT may not use (8 atoms): 8 s on 4 vCPUs (AMD EPYC).", "The learned potential PET-OMat, screening and relaxations of candidate slabs, 3 runs (at most 128 atoms): from 59 s (1 face) to 8.8 min (13 faces) on 16 vCPUs, summing to 11 min.", "r²SCAN relaxation in a fixed cell, 8 runs (cell with vacuum): from 38 s (48 atoms, 8 k-points, 8 steps) to 2.5 min (80 atoms, 40 k-points, 5 steps) on 16 vCPUs (AMD EPYC), summing to 11 min.", "r²SCAN single point, 11 runs: from 18 s (48 atoms, 15 k-points, cell with vacuum) to 4.0 min (80 atoms, 77 k-points, cell with vacuum) on 16 vCPUs, summing to 13 min.", "r²SCAN single point (8 atoms, 432 k-points): 12 s on 4 vCPUs (AMD EPYC).", "r²SCAN single point with band energies, 3 runs (cell with vacuum): from 99 s (96 atoms, 18 k-points, bands at 18 k-points) to 3.4 min (80 atoms, 66 k-points, bands at 22 k-points) on 16 vCPUs (AMD EPYC), summing to 7.9 min.", "r²SCAN single point with band energies, 2 runs (8 atoms, bands at 1 k-point): 5 s (108 k-points) and 7 s (100 k-points) on 4 vCPUs (AMD EPYC).", "HSE06 single point with band energies (8 atoms, 100 k-points, bands at 1 k-point): 10 s on 16 vCPUs (AMD EPYC).", "HSE06 single point, 3 runs (cell with vacuum): from 53 min (48 atoms, 15 k-points) to 3.4 h (64 atoms, 8 k-points) on 16 vCPUs (AMD EPYC), summing to 6.2 h.", "Together these used 111 vCPU-hours.", "These runs were for 3 cuts of its faces together."]}}